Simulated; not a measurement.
{"material": "amorphous Si₀.₆Mg₀.₄O₁.₆ on Si", "family": "amorphous insulators on silicon, germanium and other cubic channels", "design": {"channel": "Si", "host": "Si", "guest": "Mg", "share": 0.4, "nitrogen": 0}, "what": "one cell of amorphous Si₀.₆Mg₀.₄O₁.₆", "formula": "Mg18O72Si27", "method": "Quenched from the melt with the learned potential PET-MAD, which also gave the vibrations, and relaxed with its cell in r²SCAN (our DFT code). The gap with vibrations is from one snapshot, so its difference from the gap at rest is noisy. A gap is at Γ. It passes over one filled level for every 20 anions, and up to as many empty ones that are spread over fewer than ten atoms. The optical permittivity is from r²SCAN in VASP.", "check_against_measurements": {"summary": "This method failed its check, against internal photoemission from one group on 12 channels and photoemission from seven groups on silicon. Between channels, a change in the insulator's conduction edge over the channel's valence edge was 0.68 eV off (root mean square), where 0.5 was allowed and predicting no change gives 0.70. A change of insulator was 0.69 eV off for electrons, against 0.64, and 0.87 for holes, against 0.92. Without silica, both were about twice as far off as predicting no change. Against internal photoemission, the conduction edges of insulators other than silica lay 0.5 eV too low on silicon, on average, and 0.5 eV too high on germanium. Barriers for holes were 0.7 eV too high on average, and Al₂O₃'s and HfO₂'s on silicon 0.9 to 2.3 eV too high. Nine of the alloy channels weren't compared, SiGe among them. The channel's gap, which the barrier for electrons subtracts, is unchecked, as are the density, the permittivity and the bonds.", "properties": {}}, "caveats": ["By our own rule, a cell is partly crystallised if its cations' strongest Bragg peak is over half a perfect crystal's. Glassy ones have 0.15 to 0.4 of it, and some lie between.", "The hybrid's gaps of these glasses can miss those of real films by about 2 eV either way. Silica's is 9.9 eV against a measured 8.9 (Afanas'ev and Stesmans, 2000)."], "quench_ps": 14.4, "partly_crystallised": false, "density_g_cm3": 2.602, "optical_permittivity_zz": 2.398, "gap_ev": {"r2scan": 4.893, "hse06": 6.016, "dielectric_dependent_pbe0": 8.471, "dielectric_dependent_pbe0_with_vibrations": 8.214}, "cations": {"Mg": {"anions_around": 4.5, "median_bond_angstrom": 2.027}, "Si": {"anions_around": 4.0, "median_bond_angstrom": 1.626}}, "largest_force_left_ev_angstrom": 0.024, "structure_from_learned_potential": {"lattice_angstrom": [[11.467, 0.0, 0.0], [0.0, 11.467, 0.0], [0.0, 0.0, 11.467]], "sites_fractional": [["O", 0.07, 0.9021, 0.7624], ["O", 0.0331, 0.4063, 0.9668], ["O", 0.6835, 0.7767, 0.5889], ["O", 0.9789, 0.2972, 0.1587], ["Si", 0.1103, 0.8553, 0.8896], ["Si", 0.5485, 0.0441, 0.6644], ["Mg", 0.693, 0.4871, 0.7572], ["Si", 0.4692, 0.5095, 0.566], ["O", 0.8434, 0.5271, 0.0536], ["O", 0.0143, 0.8051, 0.9784], ["O", 0.0156, 0.0065, 0.3398], ["Si", 0.4839, 0.5314, 0.9958], ["Si", 0.7393, 0.7406, 0.7145], ["O", 0.9593, 0.691, 0.1683], ["Mg", 0.6299, 0.7417, 0.9857], ["Si", 0.0031, 0.8163, 0.1201], ["Mg", 0.4089, 0.9381, 0.9197], ["O", 0.9874, 0.5072, 0.3968], ["O", 0.824, 0.8967, 0.4391], ["Mg", 0.8135, 0.0034, 0.0381], ["O", 0.8513, 0.1648, 0.0244], ["Mg", 0.97, 0.1556, 0.41], ["O", 0.1276, 0.8418, 0.4205], ["Mg", 0.6887, 0.3537, 0.998], ["O", 0.7969, 0.5607, 0.2669], ["O", 0.0788, 0.2884, 0.4015], ["Mg", 0.7165, 0.2455, 0.3378], ["Si", 0.3543, 0.6119, 0.3498], ["O", 0.5502, 0.8855, 0.0211], ["O", 0.142, 0.5119, 0.7367], ["O", 0.3413, 0.2727, 0.2378], ["O", 0.3498, 0.1957, 0.4576], ["O", 0.1566, 0.9717, 0.9574], ["Mg", 0.3323, 0.1713, 0.7328], ["O", 0.6376, 0.7288, 0.8146], ["O", 0.4021, 0.6204, 0.9065], ["O", 0.7187, 0.0036, 0.889], ["O", 0.3978, 0.8353, 0.7736], ["O", 0.1883, 0.3873, 0.1253], ["Si", 0.8532, 0.2275, 0.1493], ["Si", 0.5688, 0.9881, 0.1174], ["Si", 0.237, 0.4453, 0.6597], ["O", 0.4627, 0.9899, 0.208], ["Si", 0.3214, 0.3947, 0.1716], ["O", 0.6478, 0.7694, 0.3585], ["O", 0.4669, 0.9516, 0.5969], ["O", 0.5542, 0.1038, 0.0293], ["O", 0.6976, 0.9907, 0.1685], ["Si", 0.7866, 0.9937, 0.7566], ["O", 0.2562, 0.9917, 0.2953], ["Si", 0.9129, 0.4852, 0.9387], ["Mg", 0.5785, 0.7045, 0.2273], ["Si", 0.0496, 0.4052, 0.4742], ["O", 0.2913, 0.7951, 0.5739], ["O", 0.4009, 0.7158, 0.2685], ["O", 0.0423, 0.0346, 0.5758], ["O", 0.3221, 0.1057, 0.8962], ["O", 0.2814, 0.3229, 0.7038], ["Si", 0.1794, 0.7386, 0.5053], ["Mg", 0.8162, 0.2465, 0.8004], ["O", 0.1228, 0.85, 0.1915], ["Si", 0.8324, 0.6312, 0.1493], ["O", 0.1235, 0.1279, 0.7886], ["Si", 0.184, 0.1055, 0.9181], ["O", 0.6591, 0.2305, 0.8726], ["O", 0.7504, 0.3454, 0.6703], ["O", 0.8177, 0.4012, 0.8793], ["O", 0.4827, 0.3746, 0.5275], ["Si", 0.613, 0.1047, 0.9024], ["O", 0.4575, 0.5817, 0.4442], ["O", 0.6853, 0.0222, 0.6579], ["O", 0.7727, 0.4501, 0.4611], ["Si", 0.4786, 0.2365, 0.4973], ["Mg", 0.8318, 0.9733, 0.2818], ["O", 0.5379, 0.6255, 0.0824], ["O", 0.5629, 0.5556, 0.6587], ["Mg", 0.9892, 0.6034, 0.6961], ["O", 0.1821, 0.4324, 0.5226], ["O", 0.2344, 0.6427, 0.4187], ["O", 0.8481, 0.1485, 0.2689], ["O", 0.2016, 0.7485, 0.8654], ["O", 0.2191, 0.6048, 0.0353], ["Si", 0.7406, 0.7817, 0.4575], ["Mg", 0.3841, 0.1144, 0.2995], ["Si", 0.8229, 0.3506, 0.553], ["Mg", 0.479, 0.6768, 0.7568], ["Mg", 0.981, 0.8906, 0.5044], ["Mg", 0.2524, 0.3149, 0.3899], ["O", 0.5678, 0.1973, 0.3984], ["O", 0.5182, 0.0489, 0.8065], ["O", 0.5845, 0.4712, 0.918], ["Si", 0.1308, 0.9342, 0.3095], ["Mg", 0.1333, 0.5437, 0.9036], ["O", 0.4982, 0.1722, 0.6277], ["O", 0.9115, 0.9177, 0.1405], ["Si", 0.2921, 0.7016, 0.9711], ["O", 0.9718, 0.5886, 0.8684], ["O", 0.2591, 0.0043, 0.6718], ["O", 0.879, 0.0944, 0.7584], ["O", 0.737, 0.3091, 0.1633], ["O", 0.8296, 0.2344, 0.4762], ["Mg", 0.3399, 0.8636, 0.198], ["Si", 0.3499, 0.8925, 0.6546], ["O", 0.0672, 0.7121, 0.5836], ["O", 0.1317, 0.1983, 0.009], ["O", 0.3349, 0.8197, 0.0313], ["Si", 0.1113, 0.0212, 0.6939], ["O", 0.8404, 0.6753, 0.4587], ["O", 0.323, 0.4874, 0.2828], ["Si", 0.083, 0.317, 0.0676], ["Si", 0.8507, 0.5506, 0.3961], ["O", 0.8227, 0.8568, 0.7462], ["O", 0.8107, 0.6199, 0.708], ["O", 0.4098, 0.4318, 0.067], ["O", 0.7356, 0.7244, 0.1153], ["O", 0.9597, 0.3929, 0.5855], ["O", 0.3478, 0.535, 0.6388]]}, "structure_after_r2scan": {"lattice_angstrom": [[11.585, 0.195, 0.016], [0.195, 11.386, 0.085], [0.016, 0.085, 11.363]], "sites_fractional": [["O", 0.0669, 0.9075, 0.7601], ["O", 0.0342, 0.409, 0.9626], ["O", 0.6825, 0.7792, 0.5899], ["O", 0.9788, 0.3005, 0.1569], ["Si", 0.1083, 0.859, 0.8885], ["Si", 0.5479, 0.0412, 0.6618], ["Mg", 0.6941, 0.4822, 0.7534], ["Si", 0.467, 0.507, 0.5645], ["O", 0.8477, 0.5287, 0.0555], ["O", 0.0179, 0.8007, 0.9777], ["O", 0.012, 0.0015, 0.338], ["Si", 0.4845, 0.5323, 0.9971], ["Si", 0.7395, 0.7375, 0.7151], ["O", 0.9588, 0.6892, 0.1723], ["Mg", 0.6329, 0.7369, 0.9891], ["Si", 0.0031, 0.8129, 0.1201], ["Mg", 0.4112, 0.9382, 0.9219], ["O", 0.989, 0.5051, 0.4112], ["O", 0.8247, 0.9005, 0.4423], ["Mg", 0.8135, 0.01, 0.0364], ["O", 0.8546, 0.1724, 0.0168], ["Mg", 0.9711, 0.151, 0.4143], ["O", 0.1435, 0.8521, 0.4228], ["Mg", 0.6884, 0.3552, 0.9969], ["O", 0.8041, 0.5554, 0.2734], ["O", 0.0797, 0.2816, 0.3999], ["Mg", 0.7155, 0.2392, 0.3312], ["Si", 0.3536, 0.6131, 0.3485], ["O", 0.5505, 0.8819, 0.0268], ["O", 0.14, 0.5178, 0.7329], ["O", 0.3395, 0.2742, 0.2353], ["O", 0.3521, 0.1935, 0.4553], ["O", 0.1448, 0.975, 0.9597], ["Mg", 0.3375, 0.1695, 0.7353], ["O", 0.6396, 0.7245, 0.8162], ["O", 0.4043, 0.6246, 0.9073], ["O", 0.7144, 0.0025, 0.8901], ["O", 0.4024, 0.838, 0.7764], ["O", 0.1854, 0.3926, 0.1254], ["Si", 0.8567, 0.2317, 0.1452], ["Si", 0.5688, 0.9878, 0.1191], ["Si", 0.2361, 0.4437, 0.6611], ["O", 0.4647, 0.9876, 0.2121], ["Si", 0.3188, 0.3987, 0.1689], ["O", 0.651, 0.7767, 0.3578], ["O", 0.4647, 0.9523, 0.5959], ["O", 0.5454, 0.1027, 0.0272], ["O", 0.697, 0.9978, 0.1666], ["Si", 0.784, 0.9886, 0.7578], ["O", 0.2495, 0.9988, 0.2793], ["Si", 0.9122, 0.4885, 0.9363], ["Mg", 0.5783, 0.7039, 0.2324], ["Si", 0.0494, 0.3933, 0.4808], ["O", 0.2962, 0.7908, 0.5804], ["O", 0.3997, 0.7187, 0.2685], ["O", 0.0413, 0.0427, 0.5707], ["O", 0.3164, 0.0972, 0.8955], ["O", 0.2819, 0.3234, 0.7165], ["Si", 0.1853, 0.7426, 0.5082], ["Mg", 0.8216, 0.2402, 0.8141], ["O", 0.1201, 0.8443, 0.1926], ["Si", 0.8348, 0.6291, 0.1547], ["O", 0.1182, 0.1323, 0.7871], ["Si", 0.1795, 0.1059, 0.917], ["O", 0.6577, 0.231, 0.8754], ["O", 0.7527, 0.3343, 0.6756], ["O", 0.8184, 0.4043, 0.8804], ["O", 0.4823, 0.3724, 0.5232], ["Si", 0.608, 0.1065, 0.9012], ["O", 0.4588, 0.5813, 0.4408], ["O", 0.6837, 0.017, 0.6576], ["O", 0.7767, 0.4564, 0.4771], ["Si", 0.4792, 0.2348, 0.4912], ["Mg", 0.8318, 0.9725, 0.2803], ["O", 0.5395, 0.6209, 0.0869], ["O", 0.5586, 0.5518, 0.658], ["Mg", 0.9892, 0.6143, 0.6942], ["O", 0.1804, 0.4205, 0.526], ["O", 0.2359, 0.6422, 0.4222], ["O", 0.8512, 0.1468, 0.2619], ["O", 0.2043, 0.7548, 0.8601], ["O", 0.2194, 0.6083, 0.0319], ["Si", 0.7421, 0.787, 0.4584], ["Mg", 0.3797, 0.1132, 0.2953], ["Si", 0.8234, 0.3422, 0.5568], ["Mg", 0.4845, 0.6783, 0.7579], ["Mg", 0.9858, 0.8918, 0.5017], ["Mg", 0.249, 0.3118, 0.3874], ["O", 0.5685, 0.1954, 0.3918], ["O", 0.5156, 0.0525, 0.8048], ["O", 0.5842, 0.4727, 0.9166], ["Si", 0.131, 0.9354, 0.3038], ["Mg", 0.1307, 0.5501, 0.9023], ["O", 0.5, 0.1714, 0.6233], ["O", 0.9101, 0.9168, 0.137], ["Si", 0.292, 0.705, 0.9683], ["O", 0.9682, 0.5944, 0.8666], ["O", 0.2556, 0.005, 0.6697], ["O", 0.8763, 0.0857, 0.7603], ["O", 0.7384, 0.3129, 0.1607], ["O", 0.8253, 0.2327, 0.47], ["Mg", 0.3425, 0.8671, 0.1949], ["Si", 0.3502, 0.8932, 0.656], ["O", 0.0681, 0.7245, 0.5812], ["O", 0.1346, 0.2013, 0.0105], ["O", 0.3326, 0.8221, 0.0295], ["Si", 0.1087, 0.0267, 0.6911], ["O", 0.8434, 0.6794, 0.4603], ["O", 0.3222, 0.4915, 0.2794], ["Si", 0.0839, 0.3213, 0.0677], ["Si", 0.8534, 0.5508, 0.4056], ["O", 0.8218, 0.8499, 0.7501], ["O", 0.8107, 0.6147, 0.704], ["O", 0.4081, 0.4323, 0.064], ["O", 0.734, 0.7221, 0.1225], ["O", 0.9614, 0.3679, 0.59], ["O", 0.3438, 0.53, 0.633]]}, "run_times": ["r²SCAN and HSE06 on the channel's crystal in our DFT code (8 atoms): 26 s on 16 vCPUs (Intel Xeon).", "melt, quench and vibrations of the glass with PET-MAD, 6 runs (117 atoms): 1,470 to 2,475 s each on 4 vCPUs (AMD EPYC, Intel Xeon).", "r²SCAN relaxation of the glass in our DFT code, 6 runs (117 atoms): 83 to 596 s each on 16 vCPUs (AMD EPYC, Intel Xeon).", "levels of the glass in our DFT code, once with HSE06 and twice with dielectric-dependent PBE0, 6 runs (117 atoms): 192 to 571 s each on 16 vCPUs (AMD EPYC, Intel Xeon).", "melt and quench of the insulator on the channel with PET-MAD, 10 runs (234 atoms): 640 to 1,475 s each on 16 vCPUs (AMD EPYC, Intel Xeon).", "r²SCAN relaxation of the stack in our DFT code, 10 runs (234 atoms): 103 to 280 s each on 16 vCPUs (AMD EPYC, Intel Xeon)."]}